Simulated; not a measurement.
{"formula": "Sc6RuZn5", "space_group": "Cmmm", "property": "orbital make-up of the electronic states", "method": {"name": "r²SCAN, with Löwdin's projections of the states", "program": "our DFT code", "known_error": "In our tests on 61 crystals, our DFT code and VASP agreed within 0.05 eV on a centre and 1 point on a share nine times in ten, but another choice of orbitals often changes a share by 10 to 60% of itself, and typically moves a centre by 0.1 eV, or by 0.3 for an early metal's d and 0.7 for a metal's p."}, "notes": ["Our DFT code projects the states on free atoms' orbitals, made orthogonal by Löwdin's method, and our own script averages over energy, so counts and shares are approximate.", "A shell's centre is the mean energy of the middle 80% of its filled states, over all its element's atoms, and its marks are the means around their 10% and 90% points. Its count includes its share of the bonds, so a formally empty shell has one too.", "In our tests against measurement (in arXiv:1505.05245 and arXiv:2007.11150), r²SCAN put the d states of Zn and Cd 1.6 to 3.2 eV too high.", "Energies are from the Fermi level, and states are counted down to −12 eV, or −17 for Sc 3d and Zn 3d. A shell may have gaps between its marks, so its centre is a mean and needn't be a level. Weight in a distant band can pull a mark far out, and the centre too.", "Densities of states are of both spins, and are converged to about 5%, except beside narrow peaks and in dips. Those at the Fermi level are averaged over about 0.1 eV, so beside a steep edge they take in its tail.", "The rest of the states lies in shells that aren't named, such as most elements' outer s, or in no orbital, as between the atoms. Most metals' empty p shells aren't projected on, so their neighbours' counts and shares take in part of that weight.", "The d shell of Sc is wide enough to take in part of the neighbours' states, so its weight in the filled states and at the Fermi level can be too high."], "structure": {"cell": {"a": 4.659, "b": 13.97, "c": 6.663}, "sites": [["Sc", "4k", 0, 0, 0.2404], ["Sc", "8n", 0, 0.3375, 0.2435], ["Ru", "2b", 0.5, 0, 0], ["Zn", "2c", 0.5, 0, 0.5], ["Zn", "4i", 0, 0.167, 0], ["Zn", "4j", 0, 0.1677, 0.5]], "relaxed_in": "r²SCAN", "starting_structure": "a calculated one from the Alexandria database"}, "values": {"filled_shells": {"Sc 3d": {"electrons_per_atom": 2.1, "centre_eV": -1.66, "lower_mark_eV": -4.5, "upper_mark_eV": -0.3}, "Ru 4d": {"electrons_per_atom": 7.6, "centre_eV": -2.11, "lower_mark_eV": -3.0, "upper_mark_eV": -1.3}, "Zn 3d": {"electrons_per_atom": 9.9, "centre_eV": -7.24, "lower_mark_eV": -7.4, "upper_mark_eV": -7.1}}, "states_at_the_fermi_level_per_eV_per_atom": 0.65, "mean_states_per_eV_per_atom_in_ranges_from_the_fermi_level": {"−1.5 to 0 eV": 0.66, "−0.3 to 0 eV": 0.6, "0 to 0.3 eV": 0.63, "0 to 1.5 eV": 0.7}, "shares_at_the_fermi_level_percent": {"Sc 3d": 68, "Ru 4d": 3, "Zn 3d": 1, "the rest": 28}, "states_at_the_fermi_level_per_eV_per_atom_of_its_element": {"Sc 3d": 0.89, "Ru 4d": 0.23, "Zn 3d": 0.017}}, "ground_state": {"method": "r²SCAN", "program": "our DFT code", "energy_above_hull_meV_per_atom": 0, "magnetic_order": "none"}, "notes_on_the_results": {"notes": ["Within 1.5 eV of the Fermi level the density of states, per eV and atom and averaged over about 0.1 eV, is highest (1.75) at the upper end of that range. Within 1.5 eV of the Fermi level it is lowest (0.26) at +0.90 eV."]}, "run_times": {"this_property": ["Our DFT code, r²SCAN single point with density of states (12 atoms, 384 k-points, 2,250-point k-mesh for the density of states): 47 s on 16 vCPUs (AMD EPYC)."]}}